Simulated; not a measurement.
{"formula": "VSb2", "space_group": "I4/mcm", "property": "phonon-limited electrical resistivity", "method": {"name": "An attempt at harmonic phonons and their coupling to the electrons by linear response in r²SCAN, without spin–orbit coupling, and then at the Boltzmann equation, whose result our own script scales to the converged plasma energy", "program": "dft", "known_error": "In our tests it gave 0.35 to 1.6 times the measured resistivities of 37 compounds, and typically 0.85 times."}, "notes": ["Spin fluctuations are left out, and if they are strong here they would add to the resistivity.", "The remaining notes are on the crystal's structure and ground state.", "A real form can lie above another if it is made at high pressure or temperature. DFT can also misrank two forms, as r²SCAN puts rutile above anatase, and hcp Co above bcc.", "r²SCAN can give a metal moments that are too large, or that the real one lacks, and can choose the wrong order.", "r²SCAN's large moments on V made several metals' volumes over 5% too large in our tests."], "caution": "Some of these results are doubtful; see the notes after them.", "values": {"resistivity_300K_microohm_cm": null}, "structure": {"cell": {"a": 6.542, "c": 5.999}, "sites": [["V", "4a", 0, 0, 0.25], ["Sb", "8h", 0.1546, 0.6546, 0]], "relaxed_in": "r²SCAN", "starting_structure": "a measured one from the Crystallography Open Database"}, "ground_state": {"method": "r²SCAN", "program": "dft", "energy_above_hull_meV_per_atom": 105, "magnetic_order": "antiferromagnetic"}, "notes_on_the_results": {"notes": ["No value is given. The ground state has moments, which a run in PBEsol didn't keep, and this calculation is of the crystal without them.", "The run's numbers follow all the same. They may be far off.", "The DFT code relaxed the crystal again in r²SCAN, where its volume is 6.3% smaller and its cell's proportions change by 8%. Linear response gave its harmonic phonons and their coupling to the electrons, on a mesh that stands for a supercell 11 Å wide. The electrons' smearing of 0.4 eV, with which the phonons were calculated, can hide a weak charge-density wave. For the sums over the Fermi surface, the phonons and their coupling were interpolated onto a much denser mesh.", "By the Boltzmann equation, phonons give a perfect crystal 54.3 μΩ cm at 300 K, as the inverse of its mean conductivity. It is 56.3 in the plane of a and b, and 50.7 along c.", "Carriers, in r²SCAN: a plasma energy of 3.40 eV, 0.74 states per eV per atom at the Fermi level, and a root mean square speed of 0.35 × 10⁶ m/s. The plasma energy is a root mean square over directions. It is 3.25 in the plane of a and b, and 3.67 along c. The density of states is averaged over much less than 0.1 eV, and a mean over that range differs from it.", "Scattering: λ = 0.53, and λ_tr = 0.55 with each collision counted by how much it turns the current. Half of λ_tr comes from phonons under 15.5 meV. The lifetime, by Drude's formula, is 7.80 fs.", "In μΩ cm, the resistivity is 1207 λ_tr over the square of the plasma energy in eV, times 0.96 for how fully 300 K excites the phonons, and times 0.99 for the rest: the current favours the states that scatter least, and the bands change within kT of the Fermi level. With only the temperature and the phonons' excitation changed, as in Ziman's formula, it rises by 0.363% per K at 300 K, and falls to 8.33 μΩ cm at 77 K, where that formula errs high. Half of the resistivity at 77 K comes from phonons under 13.9 meV.", "The mean free path, weighted by the current, is 3.26 nm. A square wire 8 nm wide along c, the best of three directions at right angles, would have 68.1 μΩ cm, if its walls scatter every electron diffusely. Wires in other directions may differ: in our two tests on cubic metals, they gave up to 7% more in NiAl, and about twice as much in ReO₃.", "By Drude's formula, the resistivity is scaled from the plasma energy on the Fermi surface's mesh to the converged one. The mean free path isn't scaled, and its change with the mesh isn't given. With an eighth of the points on the mesh for the Fermi surface, the resistivity comes out 1% lower, and the wire's differs by 1%. The full mesh's density of states is within 3% of the converged one. The phonons' own mesh wasn't refined. At q = (0.5, 0, 0.5) in the reciprocal axes of the cell that is given, where a distortion would double the primitive cell, the phonons are merely interpolated, so an instability there could be missed.", "The remaining notes are on the crystal's structure and ground state.", "Its volume ends 6% larger and its cell's c ends 6% longer than in the measured structure from which it began, which is beyond the usual error.", "Another structure of this formula, one built by analogy with a form of CrSb₂, in space group Pnnm, lies 50 meV per atom below the crystal."]}, "run_times": {"this_property": ["r²SCAN single point, 2 runs (6 atoms): 4 s (4×4×4 k-mesh) and 9 s (9×9×9 k-mesh) on 4 vCPUs (Intel Xeon).", "r²SCAN relaxation, 2 runs (6 atoms, 7×7×7 k-mesh): 12 s (6 steps) and 12 s (2 steps) on 4 vCPUs (Intel Xeon).", "r²SCAN DFPT electron–phonon coupling with its ground state, Boltzmann resistivity and Eliashberg equations (6 atoms, 432 k-points, 16-point q-mesh, 8,192-point fine k- and q-mesh): 51 min on 60 vCPUs (Intel Xeon).", "Together these used 51 vCPU-hours."]}}